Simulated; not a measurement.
{"formula": "La6IrO12", "space_group": "R-3", "property": "magnetic ordering temperature, exchange couplings and magnons", "method": {"name": "r²SCAN fit to collinear orders' energies, with a classical Monte Carlo", "program": "The DFT code and UppASD 6.0.2", "known_error": "On insulators in our tests, it came within a quarter of the measured ordering temperature for 8 of 17, and was mostly too high."}, "notes": ["The couplings are from the energies of collinear orders, with the relaxed crystal held. 6 runs were made, in cells of up to 38 atoms. The k-meshes have 18 to 27 points.", "The Curie–Weiss temperature is much rougher than an ordering temperature, and can have the wrong sign where couplings compete.", "With the same couplings, quantum spins S would have mean-field and Curie–Weiss temperatures (S + 1)/S times as large as these classical ones.", "The values leave out spin–orbit coupling.", "The remaining notes are on the crystal's structure and ground state.", "With spin–orbit coupling a gap in r²SCAN is usually too narrow, so it needn't be nearer the real one than the gap without.", "The magnetic orders were compared without spin–orbit coupling, which is strong on Ir, and can change which is lowest.", "r²SCAN can choose the wrong magnetic order, or give one to a crystal that really has none."], "caution": "Some of these results are doubtful; see the notes after them.", "structure": {"cell": {"a": 10.309, "c": 9.925}, "sites": [["La", "18f", 0.0478, 0.2556, 0.6489], ["Ir", "3a", 0, 0, 0], ["O", "18f", 0.0375, 0.2279, 0.405], ["O", "18f", 0.042, 0.1771, 0.8941]], "relaxed_in": "r²SCAN", "starting_structure": "a calculated one from the Alexandria database"}, "values": {"neel_temperature_K": null}, "ground_state": {"method": "r²SCAN", "program": "dft", "energy_above_hull_meV_per_atom": 0, "magnetic_order": "antiferromagnetic"}, "notes_on_the_results": {"notes": ["The fit is too poor for any of the figures below to be given as a value. Such a misfit comes from couplings of more than two spins, from orbitals that are filled differently in different orders, or from longer couplings than could be fitted.", "They are fitted to E = −Σ J e·e over pairs of unit vectors, so a positive J favours parallel spins. There are 2 couplings, out to 8.9 Å, which take in those of longer bonds. The fit misses the energies by 0.10 meV per spin, where those energies span 0.68 meV per spin. The spins are Ir 3.0 μB, by the orders' net moments.", "The chief couplings in meV, each with the first atom's number of such neighbours and how their spins lie: Ir–Ir −0.08 (6 at 6.81 Å, opposed), −0.09 (6 at 8.90 Å, parallel).", "All of one atom's couplings add up to: Ir −0.08 meV. In such a sum each counts as positive where it favours this order. In the model, parallel spins lie 0.47 meV per spin above this order, with the structure held.", "Cooled in UppASD, the model ends in a spiral or canted state, 0.34 meV per spin below this order. In that state the Ir–Ir pairs at 6.81 Å that are opposed in this order have a mean cosine of −0.22, and the Ir–Ir pairs at 8.90 Å that are parallel in this order have a mean cosine of −0.90.", "In a classical Monte Carlo (UppASD) the cooled state orders at 1.6 K, against 2.3 K in mean field. That state isn't the collinear order that was calculated. The order's stiffness depends on distant couplings, which stand in for all longer ones, so the Monte Carlo's figure is rough. The Curie–Weiss temperature is −4.0 K.", "The remaining notes are on the crystal's structure and ground state.", "The ground state's band edges weren't searched for again with spin–orbit coupling, so its gap with that may be too wide.", "Without a U, the gap in r²SCAN of a compound with moments on an open d shell can be several times too narrow."]}, "run_times": {"this_property": ["r²SCAN single point, 6 runs (38 atoms, spin-polarised): from 18 s to 38 s (both of those: 18 k-points) on 16 vCPUs (AMD EPYC), summing to 2.7 min.", "UppASD, classical Heisenberg Monte Carlo temperature scan with the model's ground state (2 spins and 12 couplings per cell, supercells of some thousands of spins): 42 s on 16 vCPUs (AMD EPYC).", "Together these used 55 vCPU-minutes."]}}